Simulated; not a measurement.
{"property": "capture of carriers at a defect's level", "host": "α-Al₂O₃", "formula": "Al2O3", "space_group": "R-3c", "defect": "an interstitial Rh", "symbol": "Rh_i", "level": "(+3/+2)", "method": "Every value is calculated by DFT, and not measured, in our plane-wave PAW DFT code. Each is under its method's name: the screened hybrid HSE06; DD-r²SCAN, which is r²SCAN with a share of 1/ε∞ = 0.322 of unscreened exact exchange; the middle-range hybrid HISS; or plain r²SCAN, whose gap is too narrow. The cell has 190 sites, on r²SCAN's lattice, with one mean-value k-point and smooth cutoffs centred on 510 eV (HSE06 and HISS) and 540 eV (DD-r²SCAN and r²SCAN). Each charge's start came from a search of many sites, shapes and spins in r²SCAN and HSE06. HSE06 relaxed those starts. To find two states that a downhill path joins, one charge's structure is then given the other charge and relaxed. Each method relaxed both states at those spins, and followed each along the line through the minima, with closed shells kept unpolarised. Lower electronic states were searched for at both minima's structures, and not at the other points. The points take a looser SCF tolerance than the default, which moved a test's energy by under 0.2 meV. Where the carrier leaves its orbital on the defect, the difference of the two curves is extended as a straight line. Levels have Kumagai and Oba's correction (Phys. Rev. B 89, 195205), and count from that method's own band edges. The ions beyond the cell are added, as a second vibration that a point charge displaces, to the relaxation energies, Huang–Rhys factors, light, barriers and cross-sections. Cross-sections follow Alkauskas, Yan and Van de Walle (Phys. Rev. B 90, 075202), on each method's anharmonic curves. All take HSE06's electron–phonon coupling with the bands within 26 meV of the edge, uncorrected for the cell's charge, and a point charge's Sommerfeld factor at HSE06's harmonic mean mass. That analysis is by our own code. There is no spin–orbit coupling, dispersion term, vibrational entropy or narrowing of the gap by vibrations.", "lab_check": {"result": "This kind missed most of the marks that were set before it was compared with measurements. Only its levels passed. The figures are HSE06's, mostly for Si, Ge and GaN, and no gate oxide or silicon nitride was checked.", "levels": "Passed in HSE06 and DD-r²SCAN, and missed in the other two. 55 of 57 were found, and missed by 0.13 eV on average (10% of the gap), and by up to 0.67. DD-r²SCAN's missed by 0.13, HISS's by 0.18 and r²SCAN's by 0.28. Differences within a host missed by 0.14 eV, which is 90% of their mean size, though those over 0.2 eV had the right sign in 93% of pairs. The only three in oxides (Ga₂O₃ and ZnO) were all about 0.4 eV too shallow (34 to 71% of their depth). HSE06's gaps of GaN and AlN are 8% too narrow, and the other hybrids' 5 to 16% too wide. Oxides' gaps may be further off.", "relaxation_energies": "Missed. 20 were too large by 0.17 eV on average (53% of the measured mean), as an offset and not a factor, and the other hybrids' were larger still. In GaN about 0.07 eV of that comes from how the measured ones are defined. Changes within a host were good to 28%, and those over 0.1 eV had the right sign in 96% of pairs. Ten phonon energies were 37% too low, largely as they leave out the ions beyond the cell.", "light": "Missed. All 16 energies were too low, by 0.45 eV on average (17%; DD-r²SCAN's missed by 12% and HISS's by 11%) and by up to 1.3 in ZnO, though changes over 0.2 eV within a host all had the right sign. Ten widths in GaN were within 11% on average, but their order was unreliable.", "cross_sections": "Missed badly. 30 of 44 got a value. The 16 that release under three times their relaxation energy were off by a median factor of 10, and by up to 10⁵. The other 14 were off by a median factor of about 6,000, and by up to 10¹⁰ or more, nearly all too low, as were all 7 at attractive centres.", "barriers": "Missed. The cross-sections' own had a value for only 11, which missed by 0.02 eV on average, or as much as their size. Of the 16 classical barriers on the curves, 8 were under 0.1 eV, and the rest were 0.12 to 2.3 eV. So a high barrier or a small cross-section here doesn't show that the real capture is slow."}, "known_error": "A random sample, of 69 levels of 25 defects, was repeated in HSE06 in a cell about twice as large, at one k-point. In gaps over 2 eV the levels moved by 0.3% of the gap on average, the relaxation energies by 1.5% of their mean and the barriers by 5% of theirs. In narrower gaps those were 1.3%, 7% and 27%, the last mostly in a few cases. Cross-sections typically moved under twofold, but at worst by over 10⁵ (in Ge). By the later, fuller set of those repeats, about one in nine distances between the minima, and one in seven Huang–Rhys factors, moved by 10% or more. Searching 26 crossings in all coordinates changed their barriers by about 20% of their mean, and lowered 5 by over 0.1 eV. In a small cell, VASP's HSE06 repeated 172 sums of the two relaxation energies to 0.3% of their mean in the wider gaps, and to 0.5% in the narrower. In one more it ended in another electronic state, and was 55% higher. A barrier that rests on an extended curve is rough. Searching 47 defects again, with three times the random moves, found a state that was over 0.1 eV lower at 5 of their 154 stable charges (3%), all in oxides.", "definitions": "Q is the mass-weighted distance along the straight line from the higher charge's minimum (x = 0) to the lower's (x = 1). A charge's relaxation energy is its energy at the other's structure above its own minimum. Its phonon energy is from the cell's curvature along Q about that minimum, and its Huang–Rhys factor counts the phonons in its relaxation. A barrier on the curves is the least classical energy at which the two states meet, with the carrier at its band's edge. Tunnelling or a crossing off the line can make a real activation energy far lower, and a repulsive centre's field adds to it. Marcus's is (released − λ)²/4λ, for the mean relaxation energy λ, where the two are within twofold. A capture is inverted if it releases more than the final charge's relaxation energy. Light's energies are vertical ones, between the level and that band's edge. They're given where they lie in the gap and both charges keep the carrier on the defect, and don't show that it glows. A width is at half height, for a Gaussian. It takes one vibration along the line for all those in the cell, and so is narrower than they would give wherever soft and stiff ones both take part. A cross-section is for direct capture by many phonons alone, into one final structure, and is the coefficient over √(3kT/m), with the density-of-states mass. It leaves out capture through excited or hydrogen-like states, other vibrations, Auger capture and light, so a real one can be far larger. The carrier is taken to be in its band, though many oxides trap holes by themselves. A host's atom between the sites, with an empty site beside it, has sometimes just swung aside by about 1 Å, with its bonds whole. A small v is a vacancy.", "notes_with_values_in_HSE06_unless_they_name_another_method": ["Some of these results are doubtful; see the notes after them."], "band_gap_eV": {"HSE06": 8.11, "DD-r²SCAN": 10.15, "HISS": 9.45, "r²SCAN": 7.15}, "level_above_valence_band_eV": {"HSE06": 3.68, "DD-r²SCAN": 4.53, "HISS": 4.19, "r²SCAN": 2.97}, "distance_between_the_minima_u½Å": {"HSE06": 1.5, "DD-r²SCAN": 1.5, "HISS": 1.5, "r²SCAN": 1.48}, "longest_move_of_an_atom_Å": {"HSE06": 0.19, "DD-r²SCAN": 0.19, "HISS": 0.19, "r²SCAN": 0.19}, "part_of_each_relaxation_energy_from_ions_beyond_the_cell_eV": 0.39, "states": [{"charge": 3, "net_spin_μB": 0, "structure_in_HSE06": "One Al lies between the sites, with 6 O at 1.85 to 1.91 Å, 1 Rh at 2.25 Å and 1 Al at 2.30 Å. Those two atoms are 2.25 Å apart.", "relaxation_energy_eV": {"HSE06": 1.56, "DD-r²SCAN": 1.65, "HISS": 1.66, "r²SCAN": 1.47}, "phonon_energy_meV": {"HSE06": 70, "DD-r²SCAN": 72, "HISS": 73, "r²SCAN": 68}, "Huang_Rhys_factor": {"HSE06": 20.0, "DD-r²SCAN": 21.0, "HISS": 21.0, "r²SCAN": 19.0}}, {"charge": 2, "net_spin_μB": 1, "structure_in_HSE06": "One Rh lies 0.33 Å from a 6-fold site of Al, with 6 O at 1.97 to 2.23 Å and 2 Al at 2.23 to 2.48 Å. Those two atoms are 2.23 Å apart.", "relaxation_energy_eV": {"HSE06": 1.63, "DD-r²SCAN": 1.73, "HISS": 1.74, "r²SCAN": 1.53}, "phonon_energy_meV": {"HSE06": 66, "DD-r²SCAN": 68, "HISS": 69, "r²SCAN": 65}, "Huang_Rhys_factor": {"HSE06": 23.0, "DD-r²SCAN": 23.0, "HISS": 23.0, "r²SCAN": 21.0}}], "electron_capture": {"reaction": "Rh_i(+3) + e⁻ → Rh_i(+2)", "centre": "attractive", "energy_released_eV": {"HSE06": 4.43, "DD-r²SCAN": 5.62, "HISS": 5.26, "r²SCAN": 4.18}, "barrier_rests_on_an_extended_curve_in": "HSE06, DD-r²SCAN, HISS and r²SCAN", "Marcus's_barrier_eV": {"HSE06": 1.26, "DD-r²SCAN": 2.28, "HISS": 1.86, "r²SCAN": 1.19}, "emitted_light_eV": {"HSE06": 2.8, "DD-r²SCAN": 3.89, "HISS": 3.52, "r²SCAN": 2.65}, "its_width_at_0_K_eV": {"HSE06": 0.85, "DD-r²SCAN": 0.88, "HISS": 0.89, "r²SCAN": 0.77}, "absorbed_light_that_frees_the_carrier_eV": {"HSE06": 6.0, "DD-r²SCAN": 7.27, "HISS": 6.92, "r²SCAN": 5.65}, "doubts_on_the_cross_section": "An attractive centre often captures much faster through its hydrogen-like states.", "direct_multiphonon_cross_section_at_300_K_cm²": {"HSE06": 2.9e-21, "DD-r²SCAN": "under 1e-24", "HISS": 1.9e-24, "r²SCAN": 1.4e-21}, "in_HSE06": {"coupling_eV_per_u½Å": 0.08, "coupling_taken_at": "Rh_i(+2)", "Sommerfeld_factor_at_300_K": 30.0, "coefficient_at_300_K_cm³_per_s": 5.5e-14, "cross_section_cm²": {"150 K": 2.3e-21, "450 K": 1e-20}, "its_activation_energy_near_300_K_eV": 0.05}}, "hole_capture": {"reaction": "Rh_i(+2) + h⁺ → Rh_i(+3)", "centre": "repulsive", "energy_released_eV": {"HSE06": 3.68, "DD-r²SCAN": 4.53, "HISS": 4.19, "r²SCAN": 2.97}, "Marcus's_barrier_eV": {"HSE06": 0.68, "DD-r²SCAN": 1.19, "HISS": 0.91, "r²SCAN": 0.36}, "emitted_light_eV": {"HSE06": 2.12, "DD-r²SCAN": 2.88, "HISS": 2.53, "r²SCAN": 1.5}, "its_width_at_0_K_eV": {"HSE06": 0.79, "DD-r²SCAN": 0.81, "HISS": 0.82, "r²SCAN": 0.76}, "absorbed_light_that_frees_the_carrier_eV": {"HSE06": 5.31, "DD-r²SCAN": 6.26, "HISS": 5.93, "r²SCAN": 4.51}, "doubts_on_the_cross_section": "A point charge overstates the repulsion of so heavy or weakly screened a carrier.", "direct_multiphonon_cross_section_at_300_K_cm²": {"HSE06": "under 1e-24", "DD-r²SCAN": "under 1e-24", "HISS": "under 1e-24", "r²SCAN": "under 1e-24"}, "in_HSE06": {"coupling_eV_per_u½Å": 0.017, "coupling_taken_at": "Rh_i(+2)", "Sommerfeld_factor_at_300_K": 5.9e-06}}, "agreement_between_methods": {"the_level_lies": {"in the gap's lower half": "HSE06, DD-r²SCAN, HISS and r²SCAN"}, "the_lower_barrier_on_the_curves_is": {"the hole's": "HSE06, DD-r²SCAN, HISS and r²SCAN"}, "the_electron's_capture_is": {"inverted": "HSE06, DD-r²SCAN, HISS and r²SCAN"}, "the_hole's_capture_is": {"inverted": "HSE06, DD-r²SCAN, HISS and r²SCAN"}, "range_of_λ_among_the_hybrids_as_percent_of_its_mean": 6}, "atoms_in_HSE06": {"orbital_that_takes_the_carrier": "By Löwdin's projections at x = 0.5 and one k-point, which can make like atoms differ, it has 59% on Rh1 (mostly d), 16% on O8 (mostly p) and 9% on O4 (mostly p), and 0% on the half of the atoms that is furthest from the defect.", "bonds_and_near_distances_that_change_most_Å_from_+3_to_+2": ["O4–Rh1 2.043 → 2.233", "O8–Rh1 1.933 → 2.092", "Al4–O4 2.025 → 1.889", "Al6–O8 1.860 → 1.789", "Al5–O6 2.025 → 1.964", "O8–Al3 1.873 → 1.816"], "columns": "atom | place at x = 0, in Å from the defect's middle | move to x = 1, in Å | moments at x = 0 and 1, in μB | Bader charges likewise", "nearest_atoms": ["Al1 | 0.00 0.00 -1.13 | 0.02 -0.05 0.04 | 0.00 0.01 | 2.57 2.56", "Rh1 | 0.00 0.00 1.13 | -0.01 0.03 0.01 | 0.00 0.71 | 1.25 0.87", "O1 | 1.52 -0.04 -2.19 | 0.01 -0.01 -0.01 | 0.00 0.00 | -1.73 -1.74", "O2 | -0.79 -1.30 -2.19 | -0.01 -0.01 -0.02 | 0.00 0.00 | -1.74 -1.74", "O3 | -0.73 1.33 -2.19 | 0.01 -0.01 0.01 | 0.00 0.00 | -1.74 -1.74", "O4 | 0.77 -1.43 -0.12 | 0.03 -0.12 -0.11 | 0.00 0.08 | -1.57 -1.66", "O5 | 0.85 1.38 -0.12 | 0.04 0.02 -0.02 | 0.00 0.01 | -1.57 -1.61", "O6 | -1.62 0.04 -0.12 | -0.03 0.00 -0.03 | 0.00 0.01 | -1.57 -1.61", "O7 | 1.55 0.06 2.29 | 0.02 0.01 0.02 | 0.00 0.01 | -1.46 -1.52", "O8 | -0.83 1.31 2.29 | -0.09 0.10 0.14 | 0.00 0.12 | -1.46 -1.59", "Al2 | 0.00 0.00 -3.43 | 0.00 0.00 0.02 | 0.00 0.00 | 2.58 2.58", "Al3 | -2.44 1.43 1.33 | 0.03 0.00 0.04 | 0.00 0.00 | 2.59 2.59", "Al4 | 0.03 -2.83 -1.37 | 0.03 -0.01 -0.02 | 0.00 0.01 | 2.59 2.59", "Al5 | -2.47 1.39 -1.37 | 0.01 -0.02 0.02 | 0.00 0.00 | 2.59 2.59", "Al6 | 0.01 2.80 3.02 | -0.01 0.02 0.02 | 0.00 0.00 | 2.59 2.59", "O10 | -1.46 2.77 4.31 | -0.01 0.05 0.07 | 0.00 0.01 | -1.71 -1.72"]}, "curves_in_HSE06": {"columns": "x | Q in u½Å | the cell's energy in eV above its own minimum, of Rh_i(+3) | of Rh_i(+2). Brackets mark a point that the curve leaves out, as one charge's electrons are changing their state there or before it, and a dash one that wasn't obtained.", "points": ["-1.29 | -1.93 | 2.625 | –", "-0.97 | -1.46 | 1.421 | –", "-0.66 | -0.99 | 0.618 | –", "-0.33 | -0.50 | 0.154 | (1.888)", "0.00 | 0.00 | 0.000 | 1.238", "0.25 | 0.38 | 0.079 | 0.685", "0.50 | 0.75 | 0.308 | 0.299", "0.75 | 1.13 | 0.675 | 0.074", "1.00 | 1.50 | 1.167 | 0.000", "1.34 | 2.02 | 2.032 | 0.135", "1.73 | 2.59 | 3.233 | 0.593", "2.12 | 3.19 | 4.704 | 1.394", "2.54 | 3.82 | 6.482 | 2.595"]}, "host_crystal": {"primitive_cell_Å": ["-4.7596 0.0000 0.0000", "2.3798 -4.1219 0.0000", "-2.3798 1.3740 4.3321"], "supercell_matrix": [[-2, -3, -1], [0, 2, -1], [3, 0, -1]], "nearest_image_Å": 12.7, "means_over_directions_in_r²SCAN": {"optical_permittivity": 3.1, "static_permittivity": 10.1, "mean_longitudinal_optical_phonon_meV": 108}, "masses_of_one_band_and_valley_in_HSE06": {"electron": {"density_of_states": 0.38, "harmonic_mean": 0.38}, "hole": {"density_of_states": 2.1, "harmonic_mean": 0.9}}}, "notes_on_the_results": {"notes_with_values_in_HSE06_unless_they_name_another_method": ["In Rh_i(+3) the added Rh has taken a site of Al, and the atom between the sites is the Al that it ousted.", "This Rh_i(+2) lies 0.31 eV above the lowest that was found at that charge, and so is metastable. The level between the two charges' lowest states is at 3.37 eV from the valence band's edge.", "In Rh_i(+2) the added Rh has taken a site of Al, and the atom between the sites is the Al that it ousted."]}, "run_times": ["HSE06 relaxation and search for lower electronic states in our DFT code, 4 runs (191 atoms): 22 to 42 s each on one H200.", "HSE06 in our DFT code: both charges' relaxations, the points of both curves, and the searches for lower electronic states (191 atoms): 145 s on one H200.", "HSE06 relaxation of the perfect supercell, and band edges in the primitive cell, in our DFT code (190 atoms): 22 s on one H200.", "HSE06 electron–phonon couplings with the band edges in our DFT code (191 atoms): 73 s on one H200.", "DD-r²SCAN in our DFT code: both charges' relaxations, the points of both curves, and the searches for lower electronic states (191 atoms): 229 s on one H200.", "DD-r²SCAN relaxation of the perfect supercell, and band edges in the primitive cell, in our DFT code (190 atoms): 14 s on one H200.", "HISS in our DFT code: both charges' relaxations, the points of both curves, and the searches for lower electronic states (191 atoms): 261 s on one H200.", "HISS relaxation of the perfect supercell, and band edges in the primitive cell, in our DFT code (190 atoms): 28 s on one H200.", "r²SCAN in our DFT code: both charges' relaxations, the points of both curves, and the searches for lower electronic states (191 atoms): 499 s on 32 vCPUs (AMD EPYC).", "r²SCAN relaxation of the perfect supercell, and band edges in the primitive cell, in our DFT code (190 atoms): 12 s on 32 vCPUs (AMD EPYC)."]}